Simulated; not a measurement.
{"formula": "Ti2Ag", "space_group": "I4/mmm", "property": "relaxed structure and ground state", "method": {"name": "optB86b-vdW", "program": "VASP 6.6.1", "in_general": "The crystal is relaxed with density functional theory in VASP, a plane-wave PAW code, using optB86b-vdW, a nonlocal van der Waals functional, with spin. DFT starts from a learned potential's guess (PET-MAD or PET-OMat) where that lies near the starting structure, and from the starting structure too where the guess goes far. A few collinear magnetic orders are tried wherever a moment survives, and the relaxation keeps the starting symmetry unless such an order lowers it. All this is at 0 K, for perfectly ordered crystals, without zero-point energy, spin–orbit coupling or a Hubbard U. VASP gives the energies, forces and stresses, and our own optimiser moves the atoms and the cell, with the stress corrected for the finite cutoff."}, "structure": {"cell": {"a": 2.913, "c": 11.929}, "sites": [["Ti", "4e", 0, 0, 0.328], ["Ag", "2a", 0, 0, 0]], "relaxed_in": "optB86b-vdW", "starting_structure": "a calculated one from the Materials Project", "before_relaxation": {"space_group": "I4/mmm", "cell": {"a": 2.945, "c": 11.824}, "sites": [["Ti", "4e", 0, 0, 0.3285], ["Ag", "2a", 0, 0, 0]]}}, "values": {"volume_Å3_per_atom": 16.87, "density_g_per_cm3": 6.68, "formation_energy_eV_per_atom": -0.069, "band_gap_eV": 0.0, "magnetic_order": "none"}, "notes_on_the_results": {"notes": ["Relaxed Ti₂Ag: space group I4/mmm, 3 atoms in the primitive cell, 16.87 Å³ per atom, 6.68 g/cm³", "Neighbours: Ti has 8 Ti (4 at 2.78 and 4 at 2.91 Å) and 4 Ag at 2.91 Å [cuboctahedron]. Ag has 8 Ti at 2.91 Å and 4 Ag at 2.91 Å [cuboctahedron].", "Formation energy: −0.069 eV per atom, from ω-Ti (space group P6/mmm; optB86b-vdW puts this form 11 meV per atom lower than hcp Ti) and fcc Ag (space group Fm-3m).", "Magnetism: no moments. No lower state came from starting with parallel spins.", "Band gap (optB86b-vdW): none, so it is a metal. The density of states at the Fermi level, averaged over about 0.1 eV, is 0.72 per eV per atom."]}, "run_times": {"this_calculation": ["VASP, optB86b-vdW single point, 3 runs (3 atoms, light settings): from 23 s (512 k-points) to 36 s (512 k-points, spin-polarised) on 16 vCPUs, summing to 91 s.", "The learned potential PET-OMat, finite-difference Hessian to precondition DFT's relaxation, 2 runs (3 atoms): 11 s each on 4 vCPUs (Intel Xeon).", "VASP, optB86b-vdW relaxation, 2 runs (3 atoms): 77 s (400 k-points, 3 steps) and 3.0 min (2,352 k-points, 4 steps) on 16 vCPUs.", "VASP, optB86b-vdW single point with band energies (3 atoms, 1,125 k-points, bands at 184 k-points): 51 s on 16 vCPUs (AMD EPYC).", "Together these used 1.8 vCPU-hours."]}}